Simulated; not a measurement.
{"formula": "Ca2Ni4IrSb3", "space_group": "P-4m2", "property": "orbital make-up of the electronic states", "method": {"name": "r²SCAN, with Löwdin's projections of the states", "program": "our DFT code", "known_error": "In our tests on 61 crystals, our DFT code and VASP agreed within 0.05 eV on a centre and 1 point on a share nine times in ten, but another choice of orbitals often changes a share by 10 to 60% of itself, and typically moves a centre by 0.1 eV, or by 0.3 for an early metal's d and 0.7 for a metal's p."}, "notes": ["Our DFT code projects the states on free atoms' orbitals, made orthogonal by Löwdin's method, and our own script averages over energy, so counts and shares are approximate.", "A shell's centre is the mean energy of the middle 80% of its filled states, over all its element's atoms, and its marks are the means around their 10% and 90% points. Its count includes its share of the bonds, so a formally empty shell has one too.", "Energies are from the Fermi level, and states are counted down to −12 eV, or −17 for Sb 5s and Sb 5p. A shell may have gaps between its marks, so its centre is a mean and needn't be a level. Weight in a distant band can pull a mark far out, and the centre too.", "Densities of states are of both spins, and are converged to about 5%, except beside narrow peaks and in dips. Those at the Fermi level are averaged over about 0.1 eV, so beside a steep edge they take in its tail.", "The rest of the states lies in shells that aren't named, such as most elements' outer s, or in no orbital, as between the atoms. Most metals' empty p shells aren't projected on, so their neighbours' counts and shares take in part of that weight.", "The empty d shell of Ca is projected on for the shares, and not for the counts.", "The d shell of Ca is wide enough to take in part of the neighbours' states, so its weight at the Fermi level can be too high.", "These states are calculated without spin–orbit coupling, which would split Ir 5d and Sb 5p.", "The remaining notes are on the crystal's structure and ground state.", "The magnetic orders were compared without spin–orbit coupling, which is strong on Ir, and can change which is lowest."], "caution": "The crystal's structure or ground state is in some doubt; see the notes after the results.", "structure": {"cell": {"a": 4.22, "c": 10.377}, "sites": [["Ca", "2g", 0, 0.5, 0.2525], ["Ni", "1a", 0, 0, 0], ["Ni", "1b", 0.5, 0.5, 0], ["Ni", "2g", 0, 0.5, 0.6279], ["Ir", "1c", 0.5, 0.5, 0.5], ["Sb", "1d", 0, 0, 0.5], ["Sb", "2g", 0, 0.5, 0.8683]], "relaxed_in": "r²SCAN", "starting_structure": "a calculated one from the Alexandria database"}, "values": {"filled_shells": {"Ni 3d": {"electrons_per_atom": 9.0, "centre_eV": -2.01, "lower_mark_eV": -3.6, "upper_mark_eV": -0.8}, "Ir 5d": {"electrons_per_atom": 8.3, "centre_eV": -2.63, "lower_mark_eV": -4.7, "upper_mark_eV": -0.5}, "Sb 5s": {"electrons_per_atom": 1.7, "centre_eV": -10.3, "lower_mark_eV": -11.3, "upper_mark_eV": -6.0}, "Sb 5p": {"electrons_per_atom": 4.0, "centre_eV": -3.87, "lower_mark_eV": -5.7, "upper_mark_eV": -1.1}}, "states_at_the_fermi_level_per_eV_per_atom": 0.75, "mean_states_per_eV_per_atom_in_ranges_from_the_fermi_level": {"−1.5 to 0 eV": 1.02, "−0.3 to 0 eV": 0.81, "0 to 0.3 eV": 0.69, "0 to 1.5 eV": 0.47}, "shares_at_the_fermi_level_percent": {"Ni 3d": 48, "Ir 5d": 20, "Sb 5p": 17, "Ca 3d": 8, "Sb 5s": 2, "the rest": 6}, "states_at_the_fermi_level_per_eV_per_atom_of_its_element": {"Ca 3d": 0.29, "Ni 3d": 0.9, "Ir 5d": 1.5, "Sb 5s": 0.044, "Sb 5p": 0.42}}, "ground_state": {"method": "r²SCAN", "program": "our DFT code", "energy_above_hull_meV_per_atom": 80, "magnetic_order": "ferromagnetic", "kind_of_order_is_decided_in_this_method": false}, "notes_on_the_results": {"notes": ["Within 1.5 eV of the Fermi level the density of states, per eV and atom and averaged over about 0.1 eV, is highest (2.30) at the lower end of that range. Within 1.5 eV of the Fermi level it is lowest (0.31) at the upper end of that range.", "The remaining notes are on the crystal's structure and ground state.", "The magnetic order is undecided, since the lowest states are too close to rank with confidence. DFT often gives a metal weak moments that the real one lacks, so this one's may not be real."]}, "run_times": {"this_property": ["Our DFT code, r²SCAN single point with density of states, 4 runs (10 atoms, 1,792-point k-mesh for the density of states, spin-polarised): from 52 s (324 k-points) to 5.0 min (1,014 k-points) on 16 vCPUs, summing to 9.9 min.", "Of these, the runs added for the analysis of the shells (methods run: r²SCAN) used 2.1 vCPU-hours.", "Of these, the runs added for the analysis of the Fermi level (methods run: r²SCAN) used 33 vCPU-minutes.", "A calculation may also rest on runs that weren't added for it."]}}